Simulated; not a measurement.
{"step": "Mo((CH3)3CN)2(N(CH3)2)2* → Mo((CH3)3CN)2(CH3NCH2)(N(CH3)2)* + H*", "covered_by": "O*, 8 in the cell, or 4.6 a nm²", "face": "Mo(110)", "about": "Part of a network of reactions for the thermal atomic layer deposition of Mo on itself. The slab was cut from the crystal at rev-vdW-DF2's lattice (a = 3.149 Å), and is 6.7 Å thick, with its lowest 50% of atoms held. In rev-vdW-DF2's tests of this slab with Cl, CO and an adatom, a finer k-mesh than the energies' moved an energy of adsorption by up to 0.03 eV (1.5%), a wider cell (where the site was the same) by 0.02 eV (0.8%), and more held layers by 0.02 eV (0.9%), where the percentages are of those energies' mean size. ", "method": "Plane-wave PAW DFT in our DFT code. rev-vdW-DF2 made the structures and vibrations, from starts that learned potentials proposed, and r²SCAN+rVV10, optB88-vdW and RPBE are single points on those structures. optB88-vdW is close kin to rev-vdW-DF2, so their agreement shows little. RPBE has no dispersion, so it binds large fragments too weakly, to the slab and to each other. A star marks what is adsorbed. Energies are electronic, with no zero-point energy unless they say so. PET-MAD ran with D3 dispersion. The slab is Mo100, with its lowest 50 atoms held, in a cell of 1.75 nm² by 25 Å, with a dipole correction. Its k-mesh is 2×2 shifted for structures and 3×3 for energies, which are extrapolated from a Gaussian smearing of 0.2 eV. Each energy had a search for lower electronic states. rev-vdW-DF2's also tested for a magnet, and the other methods have spin only where it found one. In a bond or a structure the slab's atoms are marked (s) and the layer's (l), and z is from the slab's highest atom under the layer alone. Atoms count as bonded within 1.22 times the sum of their covalent radii plus 0.1 Å, and hollows of different stacking aren't told apart. Wavenumbers are with the slab held still, so by the reduced mass the stretch of a bond to one of its atoms is too low, by up to about half where that atom is much the lighter. The layer is held still too, so the stretch of a heavy atom's bond to one of its light atoms can be several times too low. The layer's copies are spectators, and whatever the equation names is added to them. Every structure has that same count, which stay whole on the slab but are arranged anew, and its energy is taken against the layer alone, as its own search arranged it, which needn't be the lowest way. What is added can squeeze the spectators into the rest of a small cell, which can cost more than on a wide face at this coverage. Only a metal atom that is added, bare or in a complex, may bond to spectators, and not if one of its ligands is their like. Any other bond to one counts as another species, and so as another step. Whether such a layer would form, or last at a process's temperature, isn't tested here. Each reactant and product is at its lowest found, in a cell of its own with the whole layer. But Mo((CH3)3CN)2(N(CH3)2)2* was sought by landing the free molecule, so a lower form may lie behind a barrier. A path may pass through such a form, and the values still count from the given one.", "the_layer_alone_in_rev-vdW-DF2": {"copies_by_their_bonds": {"O to 3 Mo": 8}}, "search": "The learned potential PET-MAD began 18 scans and 40 guesses with the bonds half made, tried tops in 64 further arrangements of the spectators, and refined the lowest. DFT tried 2 of its lowest paths, and a lower one may exist. Moves between sites, of the spectators too, are taken to be faster than the step.", "known_errors": ["Against 15 barriers of small molecules on Ru, Rh, Ir and NiAl, derived from measurements (three are those of functionals that match molecular beams, one of them RPBE), the mean absolute error was 0.41 eV (46% of the mean size) in rev-vdW-DF2, 0.50 (55%) in r²SCAN+rVV10, 0.35 (39%) in optB88-vdW and 0.16 (18%) in RPBE. On average rev-vdW-DF2 put the 7 from the gas 0.56 eV (77%) too low, the 5 splittings on the surface 0.29 eV (31%) too low and the 3 recombinations 0.28 eV (22%) too high. In rev-vdW-DF2, 29 differences between them of over 0.2 eV (0.87 on average) were 58% off, and 86% had the right sign. So rev-vdW-DF2 missed our pass mark (0.2 eV and 25%, with differences under 50% off and 85% right in sign). RPBE met it. Trends between faces are barely tested. No measured case had a halogen, a precursor or a large ligand, or was on Mo or a silicide.", "In all 26 whole reactions that were checked against tabulated enthalpies (of metal halides, carbonyls and RuO₄), all four methods put the way from the gaseous precursor to the film too far uphill, by a mean 1.6 to 1.9 eV a molecule (47% to 57% of the mean size). Their spread doesn't show this error, and how it's shared among the steps is unknown.", "That check is of clean faces. Among spectators only two values were checked, water's binding among O on Ru and CO's barrier to burning among O on Rh (with 0.44 of a layer, against the measured 0.5), and the mean absolute error was 0.18 eV (20% of the mean size) in rev-vdW-DF2, 0.33 (37%) in r²SCAN+rVV10, 0.18 (21%) in optB88-vdW and 0.27 (30%) in RPBE. These are too few for a pass.", "A lower arrangement may exist. A fragment that is no step's reactant has seldom had such a start.", "Of 161 random states and tops on covered faces, a search twice as long from another seed found one lower by over 0.1 eV for 29 (18%), by 1.12 eV at most, and only a higher one for 25. It found one for 1 of the 2 that had none.", "In 14 random cases with no spin in the narrower cells, VASP's r²SCAN+rVV10 gave the saddles' heights over their two ends within 0.008 eV of this program's on average (1.0% of their mean size), and 0.04 eV at worst."], "outcome": "The top is a saddle that was converged on DFT's forces, with a negative curvature along its mode. DFT relaxations from its two sides gave the structures before and after it. Those could stop at 0.05 eV/Å, so either may be a shelf and no true minimum.", "top_above_the_reactants_eV": {"covered": {"rev-vdW-DF2": 0.44, "r²SCAN+rVV10": 0.48, "optB88-vdW": 0.52, "RPBE": 0.5, "range": "0.08 eV, 16% of their mean size (0.08 eV without RPBE)"}, "clean": {"rev-vdW-DF2": 0.42, "r²SCAN+rVV10": 0.45, "optB88-vdW": 0.49, "RPBE": 0.48}}, "top_above_the_free_molecule_eV": {"covered": {"rev-vdW-DF2": -3.65, "r²SCAN+rVV10": -4.23, "optB88-vdW": -3.65, "RPBE": 0.9, "range": "5.13 eV, 165% of their mean size (0.58 eV without RPBE)", "signs": "differ, but only by RPBE's"}, "clean": {"rev-vdW-DF2": -4.26, "r²SCAN+rVV10": -4.83, "optB88-vdW": -4.19, "RPBE": 0.05}}, "rise_of_the_top_from_the_clean_face_eV": {"rev-vdW-DF2": 0.61, "r²SCAN+rVV10": 0.59, "optB88-vdW": 0.54, "RPBE": 0.85, "range": "0.31 eV, 48% of their mean size (0.07 eV without RPBE)", "signs": "agree"}, "entrance": "PET-MAD pressed the molecule through the layer onto the slab and lifted it off in several ways, and DFT relaxed only the highest point of the lowest one or two, with the height of its centre held and springs that keep its bonds from stretching far, which can raise it. A point whose layer then moved by over 0.8 Å is passed over, so the easiest way in may be lower. It lay 2.3 Å from the slab, and at -0.56 eV against the free molecule in rev-vdW-DF2. So no clear barrier over the gas was seen, but the potential may hide one further in.", "rates": {"about": "By transition-state theory, at kT/h over the highest in free energy of the top and the two sides, with no tunnelling, diffusion or count of equivalent paths. Where two fragments meet, a constant is per site, and is to be multiplied by both coverages. The adsorbate's atoms vibrate harmonically on a rigid slab, with imaginary modes and those under 50 cm⁻¹ raised to that, which understates the entropy of what is loosely bound. They leave out the layer's own vibrations and the entropy of its arrangements. The products apart have no energy here, so no rise to them is counted.", "°C": [200, 300, 400], "forward": {"rev-vdW-DF2_zero_point_change_to_the_top_eV": -0.15, "rev-vdW-DF2_prefactor_over_the_top_at_300_°C_per_s": "3.8e+12", "log10_rate_constant_per_s": {"rev-vdW-DF2": [9.4, 10.0, 10.5], "r²SCAN+rVV10": [9.0, 9.6, 10.1], "optB88-vdW": [8.6, 9.3, 9.8], "RPBE": [8.8, 9.5, 10.0], "range": [0.8, 0.7, 0.7], "range_without_RPBE": [0.8, 0.7, 0.7]}}, "from_the_gas": {"about": "Of an ideal gas that is trapped at every collision, and then either leaves or takes this step, on 15 sites a nm². It assumes a free way to where the path begins, which may be a ready hole in the layer, so the real chance may be orders of magnitude lower.", "collisions_per_site_and_s_at_10_Pa": [4500.0, 4100.0, 3700.0], "log10_chance_per_collision_if_the_way_in_is_free": {"rev-vdW-DF2": [0.0, 0.0, 0.0], "r²SCAN+rVV10": [0.0, 0.0, 0.0], "optB88-vdW": [0.0, 0.0, 0.0], "RPBE": [-20.1, -18.6, -17.5], "range": [20.1, 18.6, 17.5], "range_without_RPBE": [0.0, 0.0, 0.0]}}}, "in_rev-vdW-DF2": {"apart": {"Mo((CH3)3CN)2(N(CH3)2)2*": "Mo to 4 Mo; N to 1 Mo (×4)"}, "along_the_path": {"before": {"eV_against_the_top_on_the_structures_mesh": -0.43, "parting_C44–H46_Å": 1.12, "bonded": "Mo to 4 Mo; N to 1 Mo (×4)"}, "top": {"eV_against_the_top_on_the_structures_mesh": 0.0, "parting_C44–H46_Å": 1.62, "bonded": "Mo to 4 Mo; N to 1 Mo (×4); C to 1 Mo; H to 2 Mo"}, "after": {"eV_against_the_top_on_the_structures_mesh": -0.61, "parting_C44–H46_Å": 2.42, "bonded": "Mo to 4 Mo; N to 1 Mo (×4); C to 2 Mo; H to 3 Mo"}}, "at_the_top": {"bonds_to_the_slab_Å": {"Mo1–Mo(s)": [2.66, 2.67, 2.81, 2.83], "N15–Mo(s)": [1.99], "N29–Mo(s)": [1.96], "N34–Mo(s)": [2.21], "N43–Mo(s)": [2.24], "C44–Mo(s)": [2.41], "H46–Mo(s)": [1.82, 2.04]}, "own_bonds_Å": {"C2–C6": 1.54, "C6–C7": 1.54, "C6–C11": 1.54, "Mo1–N15": 2.06, "C6–N15": 1.49, "C16–C20": 1.54, "C20–C21": 1.54, "C20–C25": 1.54, "Mo1–N29": 2.11, "C20–N29": 1.5, "Mo1–N34": 2.18, "C30–N34": 1.46, "N34–C35": 1.47, "Mo1–N43": 2.2, "C39–N43": 1.47, "N43–C44": 1.42}, "bader_charge_e": -1.59, "bader_charges_e": {"Mo1": 1.18, "C2": 0.02, "C6": 0.34, "C7": 0.01, "C11": 0.01, "N15": -1.11, "C16": 0.03, "C20": 0.34, "C21": 0.03, "C25": 0.01, "N29": -1.11, "C30": 0.27, "N34": -1.1, "C35": 0.28, "C39": 0.29, "N43": -1.11, "C44": 0.16}, "work_function_eV": {"the_layer_alone": 5.01, "with_it": 3.8}, "wavenumbers_cm-1": "868i 58 69 72 81 93 101 113 131 139 147 179 188 188 197 202 204 221 233 238 246 250 256 266 273 276 284 289 295 296 308 313 318 337 344 356 362 404 413 442 457 489 499 504 514 517 532 535 550 668 764 769 778 884 885 887 892 894 912 913 920 931 953 985 995 996 1001 1003 1004 1053 1077 1101 1103 1110 1138 1142 1156 1169 1172 1175 1187 1190 1203 1327 1332 1333 1337 1352 1362 1364 1372 1389 1392 1400 1406 1415 1416 1418 1420 1422 1426 1427 1433 1436 1440 1447 1452 1453 1460 1472 1478 1576 2816 2835 2854 2874 2878 2891 2896 2909 2914 2915 2930 2935 2939 2946 2980 2982 2983 2993 2998 3006 3008 3011 3051 3059 3060 3074 3075 3086 3088", "to_the_nearest_spectators_Å": ["H38–O(l) 2.34", "H40–O(l) 2.46", "H4–O(l) 2.49"], "structure_Å": "Mo1 0.00 0.00 2.05; C2 -2.19 3.08 3.82; H3 -2.92 3.36 4.59; H4 -2.35 3.73 2.95; H5 -1.19 3.27 4.23; C6 -2.41 1.59 3.46; C7 -1.90 0.73 4.63; H8 -2.12 -0.34 4.47; H9 -2.36 1.04 5.58; H10 -0.80 0.84 4.74; C11 -3.93 1.44 3.31; H12 -4.27 0.41 3.13; H13 -4.29 2.08 2.49; H14 -4.43 1.78 4.23; N15 -1.67 1.19 2.23; C16 3.83 -1.26 3.60; H17 3.96 -0.18 3.70; H18 4.41 -1.60 2.73; H19 4.27 -1.73 4.49; C20 2.37 -1.72 3.48; C21 2.46 -3.26 3.53; H22 1.50 -3.78 3.50; H23 2.98 -3.55 4.45; H24 3.07 -3.63 2.68; C25 1.56 -1.21 4.69; H26 2.02 -1.54 5.63; H27 0.53 -1.58 4.67; H28 1.54 -0.11 4.70; N29 1.70 -1.23 2.23; C30 0.70 3.11 2.50; H31 0.64 3.23 3.60; H32 -0.33 3.25 2.11; H33 1.37 3.93 2.16; N34 1.23 1.80 2.13; C35 2.57 1.74 2.74; H36 2.50 1.75 3.84; H37 3.17 2.63 2.45; H38 3.09 0.84 2.42; C39 -0.92 -3.00 2.76; H40 0.13 -3.20 2.52; H41 -1.54 -3.84 2.41; H42 -1.04 -2.95 3.86; N43 -1.34 -1.74 2.14; C44 -2.75 -1.64 2.22; H45 -3.11 -0.60 2.23; H46 -3.48 -2.74 1.28; H47 -3.20 -2.23 3.03; Mo(s) -1.74 1.25 0.24; Mo(s) -0.93 -1.38 -0.04; Mo(s) 1.00 1.33 -0.02; Mo(s) 1.79 -1.28 0.27; Mo(s) -3.58 -1.48 -0.04; Mo(s) -2.73 -4.00 -0.14; O(l) 4.95 0.34 1.10; O(l) 1.31 -4.81 1.09; O(l) -2.21 5.42 1.14"}}, "notes": ["In RPBE the reactant lies above the free molecule at this structure, so barriers and rates from that state mean little there."], "run_times": ["a search for a fragment's layers with the learned potential PET-MAD (137 atoms): 3,365 s on 16 vCPUs (AMD EPYC).", "anneals by molecular dynamics, and relaxations with a learned potential, and not DFT (108 atoms): 168 s on one shared H100.", "relaxations with a learned potential, and not DFT (108 atoms): 2 s on one shared H100.", "rev-vdW-DF2 relaxation of a slab in our DFT code, 4 runs (108 atoms): 84 to 111 s each on 16 vCPUs (AMD EPYC).", "rev-vdW-DF2 single point on a slab in our DFT code, with a search for lower electronic states, 3 runs (108 atoms): 52 to 416 s each on 16 vCPUs (AMD EPYC).", "a search for a fragment's poses with the learned potential PET-MAD (147 atoms): 1,526 s on 16 vCPUs (AMD EPYC).", "a search for a step's saddles with the learned potential PET-MAD, 2 runs (147 to 155 atoms): 1,218 to 1,704 s each on 16 vCPUs (AMD EPYC).", "a search for a fragment's poses among spectators with the learned potential PET-MAD (155 atoms): 2,257 s on 16 vCPUs (AMD EPYC).", "rev-vdW-DF2 search for a saddle and its ends in our DFT code, with the learned potential PET-MAD choosing the steps (155 atoms): 1,804 s on 16 vCPUs (AMD EPYC).", "r²SCAN+rVV10 single point on a slab in our DFT code, with a search for lower electronic states, 2 runs (108 to 155 atoms): 346 to 530 s each on 16 vCPUs (AMD EPYC).", "optB88-vdW single point on a slab in our DFT code, with a search for lower electronic states, 2 runs (108 to 155 atoms): 77 to 159 s each on 16 vCPUs (AMD EPYC).", "RPBE single point on a slab in our DFT code, with a search for lower electronic states, 2 runs (108 to 155 atoms): 122 to 161 s each on 16 vCPUs (AMD EPYC).", "a run of our DFT code that needed more memory (155 atoms): 475 s on 16 vCPUs (AMD EPYC).", "rev-vdW-DF2 single point on a slab in our DFT code, with a search for lower electronic states (155 atoms): 420 s on 32 vCPUs (AMD EPYC).", "rev-vdW-DF2 force constants of an adsorbate by finite differences in our DFT code, 8 runs (155 atoms): 1,554 to 2,195 s each on 16 vCPUs (AMD EPYC)."]}